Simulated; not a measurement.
{"material": "amorphous Sb₁₈Ge₁₄Te₅₁Se₁₇", "nominal_atomic_percent": {"Ge": 14.0, "Sb": 18.0, "Se": 17.0, "Te": 51.0}, "how_its_cells_were_made": "A learned potential (a NEP) cooled 6 melts of about 100 atoms (starting temperature 1200 K) at 0.7 K/ps, under 0.3 GPa, and another, PET-MAD, annealed them. VASP, in r²SCAN+rVV10 without spin, then relaxed each glass's atoms and volume at 0 K. The melts were cooled under a load, which was chosen to bring six trial glasses near their measured densities. So fast a quench leaves more disorder than a real glass has, and the composition may really crystallise or unmix.", "cell": "Number 5 of 6. One cell's values scatter about the glass's.", "atoms_in_the_cell": {"Ge": 14, "Sb": 18, "Se": 17, "Te": 51}, "structure": {"method": "A learned potential's quench, last relaxed in r²SCAN+rVV10 by our DFT code.", "cubic_cell_side_angstrom": 14.935, "positions_angstrom": {"Ge": [[14.09, 11.79, 7.49], [1.51, 11.97, 8.09], [0.48, 10.45, 14.52], [8.27, 14.15, 6.74], [11.17, 14.64, 8.34], [0.6, 0.95, 4.05], [14.58, 14.55, 10.19], [4.18, 10.5, 6.02], [2.3, 4.51, 6.87], [6.4, 8.9, 0.92], [4.74, 1.28, 1.9], [11.47, 6.37, 9.74], [5.26, 3.7, 9.79], [5.41, 2.35, 13.35]], "Sb": [[9.18, 2.98, 9.08], [11.55, 9.3, 4.56], [14.22, 8.67, 11.31], [11.69, 5.99, 1.96], [6.83, 2.14, 5.42], [3.46, 10.86, 11.01], [7.71, 7.16, 9.33], [2.18, 13.67, 0.68], [10.97, 3.29, 13.56], [3.05, 4.92, 1.64], [11.74, 1.53, 2.43], [8.28, 3.24, 1.51], [7.05, 11.0, 12.96], [12.6, 12.6, 12.93], [5.37, 8.18, 3.48], [12.97, 2.7, 10.63], [3.48, 6.97, 10.02], [13.1, 9.71, 0.86]], "Se": [[3.89, 14.0, 2.58], [5.05, 8.8, 10.96], [6.53, 4.35, 7.92], [6.19, 4.12, 14.59], [5.94, 10.48, 7.67], [14.02, 1.37, 8.66], [10.24, 3.38, 3.43], [6.03, 0.06, 6.8], [2.22, 11.12, 1.12], [9.09, 13.15, 8.76], [9.71, 1.08, 6.46], [1.31, 8.75, 12.96], [5.17, 5.49, 11.34], [2.73, 12.34, 6.09], [1.96, 9.87, 9.13], [0.31, 12.31, 13.04], [4.92, 10.77, 3.78]], "Te": [[12.23, 6.25, 5.0], [14.11, 7.02, 0.77], [2.86, 8.25, 5.84], [6.06, 0.04, 14.47], [8.26, 5.92, 5.11], [4.55, 6.46, 7.31], [2.83, 3.03, 9.14], [13.68, 9.32, 7.16], [9.71, 5.51, 14.74], [9.19, 5.31, 10.98], [2.12, 13.93, 9.7], [12.43, 12.97, 0.78], [2.67, 7.73, 1.63], [6.47, 1.77, 11.0], [14.06, 10.03, 3.57], [13.48, 13.88, 6.07], [4.38, 8.05, 14.42], [3.87, 13.82, 13.26], [8.05, 8.5, 13.77], [7.58, 8.61, 5.16], [0.5, 4.51, 2.94], [4.14, 2.9, 4.63], [12.88, 12.53, 9.71], [9.9, 7.49, 7.5], [13.33, 6.02, 12.06], [10.27, 8.41, 2.11], [2.06, 4.8, 13.92], [9.56, 1.19, 14.79], [2.28, 1.32, 6.02], [9.64, 12.3, 0.91], [10.68, 12.18, 3.93], [0.14, 5.76, 8.03], [9.26, 12.76, 13.0], [11.66, 4.13, 8.16], [6.47, 5.11, 3.13], [6.47, 11.56, 0.79], [10.55, 0.99, 10.72], [2.77, 2.22, 13.27], [7.3, 0.77, 2.9], [9.71, 10.4, 8.04], [1.35, 1.98, 1.81], [14.89, 13.4, 3.72], [5.25, 12.31, 9.3], [13.15, 3.04, 0.4], [12.04, 9.75, 12.76], [9.0, 9.44, 10.56], [14.18, 0.69, 12.51], [14.9, 6.68, 5.08], [8.08, 12.41, 4.78], [13.41, 2.35, 4.68], [0.63, 4.66, 10.71]]}}, "density": {"method": "The volume that VASP's r²SCAN+rVV10 gave after the learned potential's quench.", "known_error": "It was about 4% under the measured density in 32 chalcogenide glasses and films.", "g_per_cm3": 5.51}, "thermal_conductivity": {"method": "Calculated by the harmonic theory of Allen and Feldman, in r²SCAN+rVV10 without spin, by our plane-wave PAW DFT code. That relaxed the cell's atoms again at its volume, to 0.003 eV/Å, and found its force constants by perturbation theory, at 300 eV and Γ. They were interpolated to 4×4×4 wavevectors. The long-ranged forces of the Born charges are left out in this cell, where the filled and empty levels at that k-point, which may be a defect's, lie within 0.5 eV, and the levels there are smeared by 0.05 eV. A mode's diffusivity sums its couplings to the others by the heat flux, and we gave that sum's delta function a Gaussian's standard deviation of 0.29 meV, which is four spacings of the lower half of the modes. The modes have Bose–Einstein statistics, and the structure is frozen at every temperature. Anharmonicity, the long free paths of sound waves, any electrons' heat and a film's interfaces are left out.", "known_error": "It usually reads low, and it failed its check on changes. For about 35 chalcogenide glasses and films at room temperature, it gave a median of about 0.75 of the measured value, and 0.6 to 1.15 for eight in ten. Most bulk selenides read about 0.7, as did Ge₂Sb₂Te₅, the best-measured film, while one laboratory's films and two Te-rich glasses mostly read high. It followed the changes among bulk Ge–Ga–Se glasses, but among like tellurides it did worse than assuming none. Other temperatures are unchecked, and many such glasses soften or crystallise below 600 K.", "at_300_k_w_per_m_k": 0.133, "along_x_y_and_z_at_300_k_w_per_m_k": [0.133, 0.135, 0.131], "by_temperature_w_per_m_k": {"100 K": 0.126, "150 K": 0.13, "200 K": 0.132, "250 K": 0.133, "300 K": 0.133, "400 K": 0.134, "500 K": 0.134, "600 K": 0.134}}, "run_times": ["r²SCAN+rVV10 relaxation, perturbation theory and Allen–Feldman sums in our DFT code (100 atoms): 3,067 s on 16 vCPUs (AMD EPYC)."]}